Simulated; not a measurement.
{"formula": "Pr3Au3Bi4", "space_group": "I-43d", "property": "lattice thermal conductivity", "of": {"temperature_K": 600}, "method": {"name": "the phonons' Boltzmann equation with three-phonon, four-phonon and isotope scattering, and wave-like tunnelling between branches, on forces from r²SCAN+rVV10", "program": "Our DFT code, phono3py 4.13 and FourPhonon 1.3, with our own scripts for the force constants", "known_error": "In our test of r²SCAN near 300 K on 44 crystals that are bonded in three dimensions, it lay typically 13% above single crystals' measured values and 50% above polycrystals', and one in ten was off by a factor of 2."}, "notes": ["The crystal is taken as perfectly ordered, and any mixing of its elements on one kind of site, as in a solid solution, would usually lower the conductivity, and greatly if their masses differ widely.", "The conductivity is a mean over directions, for the perfect lattice as it is at 0 K, whether or not that survives to this temperature.", "The force constants were fitted to the forces in 50 randomly displaced supercells, with Born charges found by perturbation theory in our DFT code with r²SCAN.", "The strongest bonds set the cubic forces' share, which says little of a loosely held atom.", "The carriers' medians are weighted by the heat that each mode carries, and that of the free path needn't be the product of the other two. These medians follow whichever modes still carry the heat, so more scattering can raise them.", "Branches are counted from the lowest at each wavevector.", "The phonons' mesh has 343 wavevectors, and a listed mode's share of the heat is that of all its equivalent wavevectors together. The modes nearest Γ also stand for the longer waves that the mesh misses, so their shares, and those of the lowest frequencies, depend on the mesh.", "Tunnelling between branches is in the conductivity, and is left out of the shares of the heat and of the medians.", "The 4f levels of Pr, which scatter phonons and hold heat in a real crystal, are left out.", "Wavevectors q are in the reciprocal axes of the conventional cell.", "The vibrations are calculated without spin–orbit coupling, which can shift them with such heavy atoms.", "Our tests of these vibrations against measurement had no crystal with a partly filled 4f shell in the core.", "The remaining notes are on the crystal's structure and ground state.", "Pr is calculated as trivalent, with its 4f electrons held in the core, so their moment and levels are left out. Its PAW file is pslibrary's, regenerated with an added f projector that was set by agreement with VASP.", "The ground state leaves out spin–orbit coupling, which may narrow or close its gap.", "Without spin–orbit coupling, the gap in r²SCAN+rVV10 of a compound of Pb, Bi or Po can be far wider than the real one, as it is in PbTe and Bi₂Te₃."], "caution": "The crystal's structure or ground state is in some doubt; see the notes after the results.", "values": {"conductivity_W_per_m_K": 0.82, "isotopically_pure_conductivity_W_per_m_K": 0.82, "conductivity_in_100_nm_grains_W_per_m_K": 0.63, "frequency_below_which_heat_is_carried_in_100_nm_grains_cm-1": {"50%": 28, "90%": 61}, "percent_of_heat_by_the_lowest_three_branches_in_100_nm_grains": 80, "lattice_thermal_diffusivity_mm2_per_s": 0.54, "isochoric_heat_capacity_MJ_per_m3_K": 1.53, "heat_carriers": {"median_free_path_nm": 27, "median_speed_km_per_s": 1.7, "median_lifetime_ps": 15, "percent_of_heat_capacity_that_carries_half_the_heat": 0.5}, "frequency_below_which_heat_is_carried_cm-1": {"50%": 22, "90%": 53}, "percent_of_heat_by_frequency_cm-1": {"0 to 20": 24, "20 to 30": 36, "30 to 40": 24, "40 to 50": 5, "50 to 60": 3, "60 to 70": 1, "70 to 80": 1, "80 to 90": 1, "over 90": 4}, "percent_of_heat_by_branch": {"1": 32, "2": 23, "3": 31, "4": 1, "5": 1, "6": 1, "7 to 60": 12}, "modes_that_carry_the_most_heat": [{"branch": 3, "at": "q = (1/7, 1/7, 0)", "equivalent_wavevectors": 12, "frequency_cm-1": 22, "speed_km_per_s": 3.3, "lifetime_ps": 20, "percent_of_heat": 15.4}, {"branch": 1, "at": "q = (1/7, 1/7, 0)", "equivalent_wavevectors": 12, "frequency_cm-1": 12, "speed_km_per_s": 1.7, "lifetime_ps": 64, "percent_of_heat": 13.3}, {"branch": 2, "at": "q = (1/7, 1/7, 0)", "equivalent_wavevectors": 12, "frequency_cm-1": 13, "speed_km_per_s": 1.9, "lifetime_ps": 33, "percent_of_heat": 8.3}, {"branch": 3, "at": "q = (2/7, 1/7, 1/7)", "equivalent_wavevectors": 24, "frequency_cm-1": 37, "speed_km_per_s": 2.9, "lifetime_ps": 9.2, "percent_of_heat": 8.2}, {"branch": 1, "at": "q = (2/7, 1/7, 1/7)", "equivalent_wavevectors": 24, "frequency_cm-1": 20, "speed_km_per_s": 1.6, "lifetime_ps": 17, "percent_of_heat": 4.8}, {"branch": 3, "at": "q = (2/7, 0, 0)", "equivalent_wavevectors": 6, "frequency_cm-1": 30, "speed_km_per_s": 3.1, "lifetime_ps": 16, "percent_of_heat": 4.6}, {"branch": 2, "at": "q = (2/7, 1/7, 1/7)", "equivalent_wavevectors": 24, "frequency_cm-1": 20, "speed_km_per_s": 1.6, "lifetime_ps": 13, "percent_of_heat": 3.7}, {"branch": 1, "at": "q = (3/7, 2/7, 1/7)", "equivalent_wavevectors": 48, "frequency_cm-1": 29, "speed_km_per_s": 1.4, "lifetime_ps": 9.9, "percent_of_heat": 3.3}], "heat_capacity_weighted_anharmonic_linewidth_percent_of_frequency": 3.3, "cubic_forces_at_classical_thermal_displacements_percent_of_harmonic": 28, "four_phonon_percent_of_heat_carrying_phonons_scattering": 8, "tunnelling_percent_of_conductivity": 18}, "structure": {"cell": {"a": 10.26}, "sites": [["Pr", "12a", 0.375, 0, 0.25], ["Au", "12b", 0.875, 0, 0.25], ["Bi", "16c", 0.0881, 0.0881, 0.0881]], "relaxed_in": "r²SCAN+rVV10", "starting_structure": "a calculated one from the Materials Project"}, "ground_state": {"method": "r²SCAN+rVV10", "program": "our DFT code", "energy_above_hull_meV_per_atom": 0, "magnetic_order_without_4f_moments": "none"}, "notes_on_the_results": {"notes": ["The conductivity would be 7% higher without four-phonon scattering, and unchanged in the relaxation-time approximation.", "Our own correction for the longest sound waves, which phono3py's mesh samples poorly, gives 16% of the conductivity.", "The grains' walls are taken to scatter every phonon. The conductivity in grains includes 0.15 W/(m K) of tunnelling, which was calculated again with the walls' scattering added to the modes' widths.", "Tunnelling isn't calculated again for the mean values without four-phonon scattering and with one isotope of each element, but is held at 0.15 W/(m K).", "By the fitted force constants, the lowest optical mode at Γ is 45 cm⁻¹, with 55% of its kinetic energy on Au, 25% on Bi and 19% on Pr; and the lowest mode of the waves that double the cell, at N, is 35 cm⁻¹, moving the atoms mostly across the wavevector, with 40% of its kinetic energy on Au, 38% on Bi and 22% on Pr. Under 40 cm⁻¹ the fit can be off by tens of cm⁻¹, and can hide a weak instability. A mode can be low because its atoms are heavy, so these shares needn't show which atom is held most loosely.", "A separate calculation of its harmonic spectrum, by frozen waves, found no imaginary mode at its own wavevectors.", "The remaining notes are on the crystal's structure and ground state.", "A further run in VASP shows that spin–orbit coupling may open, close or invert a gap in the ground state."]}, "run_times": {"this_property": ["Drawing of randomly displaced supercells: 1 s on 4 vCPUs (Intel Xeon).", "Our DFT code, r²SCAN+rVV10 single point, 54 runs: from 13 s (60 atoms, 4 k-points) to 2.6 min (100 atoms, 12 k-points) on 16 vCPUs (AMD EPYC), summing to 38 min.", "Our DFT code, r²SCAN DFPT permittivity and Born charges with their ground state (20 atoms, 5×5×5 k-mesh, 10×10×10 k-mesh for the field's response in a reduced basis): 12 min on 16 vCPUs (AMD EPYC).", "phono3py and FourPhonon, phonon Boltzmann transport with three-phonon scattering and randomly sampled four-phonon processes, after a fit of force constants to given forces (20 atoms, 343 three-phonon q-points): 1.7 min on 16 vCPUs (AMD EPYC).", "Together these used 14 vCPU-hours."]}}